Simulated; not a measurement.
{"formula": "MgMoO4", "space_group": "P2/c", "property": "point defect", "of": {"defect": "Gd on Mg's site"}, "method": {"name": "HSE06 supercell at one k-point, with the atoms held where r²SCAN left them after a search in PBEsol, and corrected for its size, with the 4f electrons of Gd held in the core, as many as Gd³⁺ has", "program": "VASP 6.6.1, with our DFT code for the band gap and the permittivities, and pydefect 0.10.1 for the correction", "known_error": "This sort of defect wasn't checked systematically, but donors' levels deeper than 0.1 eV were 0.3 eV from measured ones on average, and anion vacancies' 0.5 eV; any level at which the 4f shell of Gd gains or loses an electron is missing, and so is any charge that needs one."}, "notes": ["Charges from +1 to −1 were calculated, in a supercell of 96 atoms whose images lie 11.0 Å apart. There, at one mean-value k-point, away from Γ, VASP relaxed ten defect structures with PBEsol, and then, with r²SCAN, the best at each charge that the defect held. A relaxation stops, often at its first step in the second functional, once it is predicted to gain under 4 meV more in the first or 8 meV in the second, and that gain is counted. One that runs out of steps may have up to 50 meV left. The size correction (after Kumagai and Oba) uses a static permittivity of 11.3 to 19.8 by axis.", "Only the nearest neighbours are listed, so longer bonds may be left out.", "In such a compound of Mo, HSE06's gap may be too wide as well as too narrow, and the levels' depths err with it.", "The remaining notes are on the crystal's structure and ground state.", "The gap in r²SCAN is typically 20 to 30% too narrow, by our tests."], "caution": "Some of these results are doubtful; see the notes after them.", "structure": {"cell": {"a": 4.691, "b": 5.701, "c": 4.884, "beta": 89.98}, "sites": [["Mg", "2e", 0, 0.177, 0.25], ["Mo", "2f", 0.5, 0.6895, 0.25], ["O", "4g", 0.2438, 0.1217, 0.5975], ["O", "4g", 0.2836, 0.3931, 0.0591]], "relaxed_in": "r²SCAN", "starting_structure": "a calculated one from the Materials Cloud three-dimensional crystals database, as copied in the data set Massive Atomic Diversity"}, "values": {"host_band_gap_eV": 3.95, "stable_charges": [1, 0], "further_charges_may_be_stable": true, "transition_levels": [{"charges": "+1/0", "above_valence_band_eV": 3.45, "below_conduction_band_eV": 0.49}]}, "ground_state": {"method": "r²SCAN", "program": "our DFT code", "energy_above_hull_meV_per_atom": 6, "magnetic_order": "none"}, "notes_on_the_results": {"notes": ["VASP then ran HSE06 on two of the defect's structures and on the perfect cell, with the atoms held. Those are the states that were stable in r²SCAN or might become so, and the hybrid hasn't tested any other charge. The valence-band top is the perfect cell's highest level, moved by r²SCAN's step from its k-point to the true top, and the gap of 3.9 eV is HSE06's by our DFT code.", "As the Fermi level rises through the gap, the defect's charge goes from +1 to 0. (+1/0) lies 3.45 eV above the valence-band top and 0.49 eV below the conduction-band bottom. No negative state was found to be stable in the gap (but no starting structure put a second electron into the first one's distortion).", "Counting from the valence-band top, the study from r²SCAN's energies, in the same gap, has (+1/0) at 3.17 eV. That study's energy at a charge of 0 isn't plain r²SCAN's, whose self-interaction tends to spread a carrier. The trapped electron's energy is taken from its orbital, as calculated in the same structure without that carrier.", "At a charge of +1, it has 6 O at 2.14 to 2.39 Å, where Mg had 6 O at 2.04 to 2.18 Å. At a charge of 0, with one unpaired electron and 76% of the atoms' spin on one Mo, it has 6 O at 2.13 to 2.41 Å, where Mg had 6 O at 2.04 to 2.18 Å, and lies 0.3 Å off the site.", "At a charge of 0, HSE06 leaves a force of 0.8 eV/Å, net of any in the perfect cell, on an atom, so that state might gain up to some tenths of an eV by relaxing. With self-interaction taken out, the study in r²SCAN traps an electron 0.77 eV from the conduction-band bottom, at a charge of 0. Methods can differ by half an eV or more on such a carrier, even on one structure.", "The 4f electrons of Gd are held in the core, so any band edge, level or trapping that they would bring is left out. At a charge of −1 the extra electrons spread widely from each of the search's usual starting structures that settled in PBEsol, whose conduction band lies too low. A DX centre isn't ruled out.", "The remaining notes are on the crystal's structure and ground state.", "The crystal lies 6 meV per atom above another structure of this formula, a measured one (COD 2300504) in space group C2/m."]}, "run_times": {"this_property": ["Our DFT code, r²SCAN single point (12 atoms, 72 k-points): 7 s on 4 vCPUs (AMD EPYC).", "Our DFT code, HSE06 single point with band energies (12 atoms, 72 k-points, bands at 5 k-points): 58 s on 16 vCPUs (AMD EPYC).", "Our DFT code, r²SCAN single point with band energies (12 atoms, 160 k-points, bands at 4 k-points): 10 s on 4 vCPUs (AMD EPYC).", "Our DFT code, r²SCAN DFPT Γ-point phonons, permittivity and Born charges with their ground state (12 atoms, 108 k-points, further k-points of its own for the field's response): 21 s on 16 vCPUs (Intel Xeon).", "pydefect, finite-size charge corrections, 18 runs: 2 to 5 s each on 4 vCPUs, summing to 54 s.", "Its runs, timed or not, include those on the perfect crystal, and the semilocal search for the defect's structures."]}}